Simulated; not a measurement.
{"formula": "CoFeF5", "space_group": "Immm", "property": "electronic permittivity and Born charges", "method": {"name": "HSE06 perturbation theory, with the ions held, on the structure from r²SCAN+U (U = 2.3 eV on Co and 2.5 eV on Fe), in its magnetic order and averaged over that order's domains", "program": "dft", "known_error": "In our tests of HSE06 on 15 magnetic insulators, beside four in which it gave no value or didn't finish, the electronic permittivity was typically 6% from the measured one, and no crystal's mean error was much over 10%, except in two compounds of Eu, whose values were 20 and 51% too high."}, "notes": ["The indices and the reflectance, at normal incidence, hold well below the gap and above the vibrations, and the polarisability is by Clausius and Mossotti's relation. A single permittivity is a mean over directions, and the single index and the reflectance follow from the mean electronic permittivity. The principal indices are listed lowest first, and the birefringence is their spread.", "Tensors have x along a and y in the plane of a and b, and a Born tensor is that of the atom at its site's listed position, with a row for each direction of the field. An element's sites are numbered in the structure's order.", "The structure's stability wasn't tested in HSE06.", "The remaining notes are on the crystal's structure and ground state.", "In our tests on five chlorides and bromides, the gap in r²SCAN with a U was up to 1.5 eV too narrow. We have tested no fluoride, whose gap may be several eV too narrow.", "r²SCAN+U can choose the wrong magnetic order, or give one to a crystal that really has none."], "caution": "The crystal's structure or ground state is in some doubt; see the notes after the results.", "structure": {"cell": {"a": 3.742, "b": 6.35, "c": 7.683}, "sites": [["Co", "2a", 0, 0, 0], ["Fe", "2c", 0.5, 0.5, 0], ["F", "2d", 0.5, 0, 0.5], ["F", "4h", 0, 0.3074, 0.5], ["F", "4i", 0, 0, 0.2495]], "relaxed_in": "r²SCAN+U (U = 2.3 eV on Co and 2.5 eV on Fe)", "starting_structure": "a calculated one from the Alexandria database"}, "values": {"electronic_permittivity": 2.47, "refractive_index": 1.57, "principal_refractive_indices": [1.546, 1.567, 1.6], "birefringence": 0.054, "reflectance_below_the_gap": 0.049, "electronic_polarisability_Å3_per_formula_unit": 7.16, "electronic_permittivity_tensor": [[2.46, 0, 0], [0, 2.39, 0], [0, 0, 2.56]], "born_charges_e": [{"site": "Co", "mean": 2.4, "tensor": [[2.43, 0, 0], [0, 2.07, 0], [0, 0, 2.69]]}, {"site": "Fe", "mean": 3.67, "tensor": [[3.76, 0, 0], [0, 3.55, 0], [0, 0, 3.71]]}, {"site": "F1", "mean": -1.28, "tensor": [[-2.51, 0, 0], [0, -0.73, 0], [0, 0, -0.6]]}, {"site": "F2", "mean": -1.21, "tensor": [[-1.2, 0, 0], [0, -1.78, 0], [0, 0, -0.64]]}, {"site": "F3", "mean": -1.19, "tensor": [[-0.64, 0, 0], [0, -0.66, 0], [0, 0, -2.25]]}]}, "ground_state": {"method": "r²SCAN+U", "program": "dft", "energy_above_hull_meV_per_atom": 76, "magnetic_order": "antiferromagnetic"}, "notes_on_the_results": {"notes": ["The remaining notes are on the crystal's structure and ground state.", "In its magnetic order, a distortion strains the crystal by up to 1.5% and shifts atoms by up to 0.06 Å, which is averaged out in the structure that is given."]}, "run_times": {"this_property": ["HSE06 single point (14 atoms, 30 k-points, spin-polarised): 2.6 min on 16 vCPUs (Intel Xeon).", "HSE06 DFPT permittivity and Born charges with their ground state (14 atoms, 30 k-points, further k-points of its own for the field's response, spin-polarised): 5.5 min on 16 vCPUs (Intel Xeon).", "Together these used 2.2 vCPU-hours."]}}